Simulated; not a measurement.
{"material": "amorphous SiO₂/largely crystalline HfO₂ with an oxide layer of 50% Lu and 50% Mo", "family": "dipole layers between amorphous silica and largely crystalline hafnia", "design": {"dopant": "Lu", "codopant": "Mo", "share": 50}, "added_cations_1e14_per_cm2": {"Lu": 3.63, "Mo": 3.63}, "method": "Learned potentials made this structure. NEP89 quenched the two films, and PET-MAD relaxed them, and then, with every mass set to 25 u, melted the middle of the stack at 5000 K, held it at 3200 K for 4.5 ps, cooled it to 1400 K in 9 ps and then to 100 K, and relaxed it. r²SCAN at 500 eV (PAW, Γ point, dipole correction) then relaxed it for up to 12 steps, towards 0.12 eV/Å. Atoms tagged 0 stayed where the potentials put them, and those tagged 2 moved as one body. The undoped stacks' and crystalline oxides' values were calculated beforehand in the DFT code, with the same PAW files. A threshold shift is the vacuum step of a blank, which is the same stack with a layer of HfO₂, less this stack's.", "check_against_measurements": "This method missed its check: for six elements, differences between mean shifts were 0.32 V off, where 0.25 was allowed and predicting no change gives 0.44. That supports a large change's direction, and not its size. The other quantities are unchecked. No measured shift was compared for Lu. No measured shift was compared for Mo.", "limits": "There is no silicon channel, gate metal or fixed charge, and the layer was put at the interface by hand. The potentials have no explicit long-range electrostatics. PET-MAD's energies favour large dipoles more than r²SCAN's do, so it probably exaggerates differences between layers. The slab's free faces can set its gap. The melt's height is fixed by an assumed volume for each oxide, which the added thickness mostly repeats.", "note": "This is one small glass. Its step scatters from glass to glass by 0.6 to 1.2 V, depending on the layer, so only the mean of many is a prediction. A state's shares are as the DFT code divides it among the atoms, and another division would give other shares.", "zero_of_the_shifts": "The blank only adds HfO₂ to HfO₂, which should shift nothing, yet its vacuum step lies 0.26 ± 0.05 V from that of the stack with no layer, for an unknown cause. So the zero of these shifts is unsure by about that much, and those from the blank were mostly more negative than the measured ones. This layer's mean shift is negative from the blank and positive from the stack with no layer, so the calculation doesn't show which way it moves a threshold.", "threshold_shift_of_all_cells_V": {"mean": -0.122, "standard_error": 0.081, "cells": 127, "mean_from_the_stack_with_no_layer": 0.147}, "r2SCAN": {"vacuum_step_hafnia_less_silica_eV": -1.206, "slab_gap_eV": 2.618, "highest_filled_state_shares": {"Si": 0.0, "O": 0.92, "Hf": 0.05, "Lu": 0.02, "Mo": 0.0}, "lowest_empty_state_shares": {"Si": 0.0, "O": 0.39, "Hf": 0.03, "Lu": 0.01, "Mo": 0.57}, "threshold_shift_V": -0.19, "largest_force_left_eV_per_angstrom": 0.084, "dopants": {"Lu": {"effective_coordination_number": 5.04, "oxygen_bond_angstrom": 2.204, "share_of_its_oxygens_on_Si": 0.16, "share_of_its_oxygens_on_Hf": 0.47}, "Mo": {"effective_coordination_number": 4.01, "oxygen_bond_angstrom": 1.788, "share_of_its_oxygens_on_Si": 0.0, "share_of_its_oxygens_on_Hf": 0.38}}, "Si_O_Si_bridges": 47, "oxygens_on_one_Si": 2, "O_O_bonds": 0}, "structure_from_the_learned_potentials": {"cell_angstrom": [10.5, 10.5, 30.0], "elements": "Si O O Si O O O O O O O O O O Si O O O O Si O Si O Si O O O Si O O Si O Si Si O O O O O Si O O Si Si Si Si Si O O O O O O Si Si O O O Si Si Si Si O O O O O O Si Si O O O O Hf O O Hf Hf O O Hf O O O O O Hf Hf O O Hf Hf O O Hf O O O O O Hf O O O Hf Hf Hf O O Hf O O O Hf O O O O O O O O Hf O Hf Hf Hf Hf O O O O O O O O Hf Hf Hf Hf O O O Lu Lu O Mo O Mo O O O O O O Mo O Lu O O O O O Lu O Mo O O O", "tags": "10011111001101001000000010101101100110010001010000011001001111001111100122122122222111111222112121112121222112121222112211221121211122121222111111111111111111111111111111", "positions_angstrom": [[5.441, 5.247, 9.968], [6.033, 1.217, 6.372], [3.886, 8.082, 8.688], [3.257, 4.469, 11.869], [1.291, 1.163, 12.017], [10.417, 6.673, 11.757], [10.23, 0.588, 9.828], [6.768, 4.436, 10.437], [4.447, 2.524, 8.098], [1.002, 2.716, 5.335], [3.335, 2.931, 12.42], [7.493, 2.145, 11.231], [8.086, 0.843, 8.057], [1.578, 7.791, 9.894], [3.244, 1.565, 8.628], [6.092, 9.52, 7.904], [1.774, 6.553, 16.03], [9.304, 9.105, 8.106], [6.905, 5.936, 6.1], [1.547, 9.244, 5.939], [5.449, 5.414, 8.351], [9.769, 4.477, 8.567], [0.288, 3.91, 7.467], [2.596, 6.413, 6.062], [6.461, 0.028, 12.443], [10.462, 9.365, 5.659], [7.939, 10.102, 10.322], [6.982, 0.121, 7.074], [3.957, 5.65, 12.801], [4.017, 4.54, 10.432], [2.14, 1.703, 5.95], [9.258, 4.25, 11.654], [5.254, 6.763, 12.51], [4.805, 9.402, 8.875], [7.857, 9.764, 6.006], [8.866, 3.344, 9.285], [2.065, 7.723, 12.627], [8.753, 5.523, 7.877], [1.642, 5.239, 5.464], [2.854, 1.527, 11.733], [5.622, 3.816, 6.199], [9.032, 7.354, 6.043], [8.516, 5.862, 6.313], [7.74, 0.583, 11.622], [4.952, 2.414, 6.548], [0.025, 0.324, 11.444], [9.152, 8.893, 6.471], [4.192, 6.049, 6.042], [2.104, 0.169, 5.398], [2.278, 7.878, 5.357], [9.487, 4.816, 5.452], [2.876, 1.844, 10.147], [0.225, 9.25, 11.57], [5.515, 5.344, 6.715], [2.284, 7.912, 8.439], [5.222, 9.546, 10.404], [2.138, 6.531, 7.617], [2.01, 1.713, 7.586], [8.947, 10.395, 9.069], [1.04, 7.886, 11.435], [0.087, 5.137, 11.268], [8.081, 3.541, 10.692], [3.814, 0.082, 8.466], [1.738, 9.137, 7.542], [0.235, 5.136, 9.676], [9.204, 0.648, 12.34], [5.508, 6.587, 10.89], [3.819, 0.318, 12.208], [5.071, 9.783, 11.987], [0.465, 4.179, 5.877], [3.65, 2.209, 5.6], [4.861, 8.35, 12.71], [7.221, 10.104, 24.599], [1.973, 3.093, 24.616], [7.184, 8.011, 20.522], [1.973, 10.098, 24.604], [4.416, 6.59, 24.665], [5.028, 10.067, 19.135], [5.845, 3.094, 23.125], [9.66, 3.097, 24.662], [7.22, 3.101, 24.592], [0.6, 10.099, 23.132], [9.662, 6.6, 24.656], [7.543, 6.248, 19.044], [5.508, 4.65, 18.545], [0.918, 1.3, 18.916], [3.256, 6.232, 20.031], [4.719, 4.796, 20.298], [7.915, 4.768, 20.666], [1.972, 6.6, 24.615], [4.416, 3.088, 24.66], [0.602, 3.1, 23.141], [1.581, 4.918, 20.4], [6.027, 1.381, 18.91], [9.985, 4.848, 22.847], [2.195, 8.592, 20.541], [2.009, 8.346, 22.652], [8.688, 2.994, 21.186], [3.18, 8.98, 18.489], [7.175, 7.733, 16.721], [7.257, 8.348, 22.647], [10.184, 10.042, 18.842], [9.984, 8.35, 22.841], [0.892, 6.737, 21.05], [2.012, 4.851, 22.659], [8.515, 8.349, 24.229], [3.265, 1.341, 24.238], [9.876, 2.813, 19.246], [2.213, 4.201, 14.72], [7.259, 4.856, 22.643], [7.287, 1.634, 20.494], [4.416, 10.091, 24.663], [8.654, 6.626, 21.126], [9.662, 10.099, 24.655], [8.512, 1.348, 24.226], [7.256, 1.349, 22.641], [10.237, 3.54, 17.412], [8.849, 8.693, 19.617], [9.984, 1.352, 22.842], [4.729, 1.342, 22.841], [3.51, 10.226, 20.688], [5.773, 8.182, 19.102], [4.734, 4.845, 22.85], [3.264, 8.34, 24.238], [6.038, 3.326, 21.021], [0.176, 5.346, 16.674], [8.512, 4.848, 24.23], [2.309, 1.469, 20.38], [5.846, 10.094, 23.13], [0.846, 2.977, 20.896], [6.355, 10.095, 20.856], [3.47, 0.976, 18.42], [2.009, 1.353, 22.653], [4.732, 8.342, 22.847], [9.905, 4.817, 19.901], [7.222, 6.6, 24.609], [9.506, 6.658, 17.41], [0.603, 6.599, 23.138], [5.851, 6.595, 23.135], [3.268, 4.842, 24.243], [9.866, 6.857, 19.39], [3.377, 9.607, 15.903], [8.83, 10.013, 17.28], [1.171, 5.731, 18.56], [1.516, 6.223, 13.983], [2.812, 6.939, 17.795], [3.2, 3.424, 20.313], [6.414, 6.362, 17.522], [0.904, 10.107, 20.902], [7.393, 10.138, 16.239], [6.5, 6.443, 13.46], [2.267, 1.593, 16.073], [0.901, 9.857, 17.067], [0.847, 8.296, 19.06], [5.965, 6.302, 21.067], [7.734, 9.162, 14.779], [2.549, 10.47, 17.091], [5.84, 9.942, 17.103], [6.439, 2.919, 17.398], [2.747, 4.126, 17.43], [9.98, 5.889, 14.747], [4.772, 3.099, 15.866], [4.728, 6.583, 17.007], [8.949, 0.949, 19.604], [7.999, 6.836, 14.867], [1.59, 4.769, 11.922], [3.028, 3.255, 15.982], [7.316, 1.393, 15.961], [7.858, 3.302, 18.933], [7.101, 5.168, 16.364]]}, "structure_after_r2SCAN": {"cell_angstrom": [10.5, 10.5, 30.0], "elements": "Si O O Si O O O O O O O O O O Si O O O O Si O Si O Si O O O Si O O Si O Si Si O O O O O Si O O Si Si Si Si Si O O O O O O Si Si O O O Si Si Si Si O O O O O O Si Si O O O O Hf O O Hf Hf O O Hf O O O O O Hf Hf O O Hf Hf O O Hf O O O O O Hf O O O Hf Hf Hf O O Hf O O O Hf O O O O O O O O Hf O Hf Hf Hf Hf O O O O O O O O Hf Hf Hf Hf O O O Lu Lu O Mo O Mo O O O O O O Mo O Lu O O O O O Lu O Mo O O O", "tags": "10011111001101001000000010101101100110010001010000011001001111001111100122122122222111111222112121112121222112121222112211221121211122121222111111111111111111111111111111", "positions_angstrom": [[5.449, 5.239, 9.963], [6.033, 1.217, 6.372], [3.886, 8.082, 8.688], [3.262, 4.446, 11.846], [1.277, 1.156, 12.016], [10.45, 6.671, 11.758], [10.222, 0.587, 9.834], [6.792, 4.457, 10.429], [4.447, 2.524, 8.098], [1.002, 2.716, 5.335], [3.331, 2.914, 12.416], [7.488, 2.145, 11.203], [8.086, 0.843, 8.057], [1.544, 7.814, 9.867], [3.244, 1.565, 8.628], [6.092, 9.52, 7.904], [1.624, 6.55, 15.89], [9.304, 9.105, 8.106], [6.905, 5.936, 6.1], [1.547, 9.244, 5.939], [5.449, 5.414, 8.351], [9.769, 4.477, 8.567], [0.288, 3.91, 7.467], [2.596, 6.413, 6.062], [6.436, 0.05, 12.428], [10.462, 9.365, 5.659], [7.936, 10.098, 10.321], [6.982, 0.121, 7.074], [3.932, 5.645, 12.768], [4.047, 4.496, 10.422], [2.14, 1.703, 5.95], [9.277, 4.238, 11.632], [5.227, 6.758, 12.476], [4.805, 9.402, 8.875], [7.857, 9.764, 6.006], [8.878, 3.334, 9.276], [2.105, 7.76, 12.557], [8.753, 5.523, 7.877], [1.642, 5.239, 5.464], [2.839, 1.515, 11.726], [5.622, 3.816, 6.199], [9.032, 7.354, 6.043], [8.516, 5.862, 6.313], [7.724, 0.588, 11.612], [4.952, 2.414, 6.548], [0.005, 0.326, 11.451], [9.152, 8.893, 6.471], [4.192, 6.049, 6.042], [2.104, 0.169, 5.398], [2.278, 7.878, 5.357], [9.487, 4.816, 5.452], [2.855, 1.839, 10.142], [0.189, 9.247, 11.577], [5.515, 5.344, 6.715], [2.284, 7.912, 8.439], [5.229, 9.544, 10.398], [2.138, 6.531, 7.617], [2.01, 1.713, 7.586], [8.943, 10.393, 9.07], [1.039, 7.91, 11.407], [0.092, 5.137, 11.245], [8.089, 3.54, 10.68], [3.814, 0.082, 8.466], [1.738, 9.137, 7.542], [0.219, 5.178, 9.655], [9.182, 0.653, 12.342], [5.477, 6.594, 10.857], [3.799, 0.302, 12.192], [5.059, 9.78, 11.976], [0.465, 4.179, 5.877], [3.65, 2.209, 5.6], [4.859, 8.346, 12.696], [6.964, 10.064, 24.369], [1.716, 3.053, 24.387], [6.949, 7.968, 20.29], [1.716, 10.058, 24.374], [4.16, 6.55, 24.436], [4.807, 10.044, 18.901], [5.589, 3.053, 22.895], [9.404, 3.057, 24.433], [6.964, 3.06, 24.363], [0.344, 10.058, 22.903], [9.405, 6.56, 24.426], [7.34, 6.229, 18.825], [5.319, 4.614, 18.351], [0.703, 1.249, 18.712], [3.022, 6.186, 19.833], [4.488, 4.746, 20.078], [7.695, 4.728, 20.452], [1.716, 6.56, 24.385], [4.16, 3.048, 24.43], [0.346, 3.059, 22.912], [1.339, 4.884, 20.196], [5.826, 1.345, 18.661], [9.729, 4.808, 22.617], [1.95, 8.555, 20.331], [1.752, 8.306, 22.423], [8.454, 2.952, 20.983], [2.95, 8.979, 18.25], [6.959, 7.714, 16.554], [7.001, 8.307, 22.418], [9.968, 9.995, 18.644], [9.727, 8.309, 22.611], [0.641, 6.702, 20.826], [1.755, 4.81, 22.43], [8.259, 8.308, 24.0], [3.008, 1.3, 24.008], [9.662, 2.765, 19.043], [2.046, 4.195, 14.577], [7.002, 4.816, 22.414], [7.059, 1.591, 20.269], [4.159, 10.05, 24.433], [8.422, 6.589, 20.906], [9.405, 10.058, 24.426], [8.255, 1.308, 23.997], [6.999, 1.309, 22.411], [10.065, 3.485, 17.221], [8.621, 8.639, 19.384], [9.728, 1.311, 22.613], [4.472, 1.301, 22.612], [3.274, 10.175, 20.476], [5.52, 8.146, 18.884], [4.478, 4.804, 22.62], [3.008, 8.3, 24.009], [5.796, 3.279, 20.793], [0.051, 5.269, 16.472], [8.256, 4.808, 24.0], [2.094, 1.434, 20.163], [5.59, 10.054, 22.9], [0.61, 2.935, 20.674], [6.117, 10.065, 20.622], [3.245, 0.976, 18.239], [1.752, 1.313, 22.423], [4.476, 8.302, 22.618], [9.681, 4.775, 19.697], [6.966, 6.559, 24.379], [9.289, 6.565, 17.117], [0.346, 6.559, 22.908], [5.595, 6.554, 22.906], [3.011, 4.801, 24.013], [9.626, 6.802, 19.134], [3.168, 9.72, 15.66], [8.59, 9.998, 17.102], [0.936, 5.716, 18.358], [1.459, 6.231, 13.856], [2.645, 6.904, 17.65], [2.966, 3.381, 20.114], [6.202, 6.315, 17.297], [0.651, 10.053, 20.684], [7.192, 10.1, 16.025], [6.478, 6.404, 13.398], [1.997, 1.628, 15.925], [0.674, 9.829, 16.858], [0.626, 8.246, 18.831], [5.721, 6.26, 20.836], [7.625, 9.104, 14.602], [2.316, 10.466, 16.904], [5.632, 9.904, 16.876], [6.279, 2.897, 17.158], [2.582, 4.149, 17.267], [9.91, 5.818, 14.555], [4.584, 3.045, 15.698], [4.523, 6.523, 16.768], [8.727, 0.908, 19.396], [7.979, 6.815, 14.807], [1.602, 4.743, 11.838], [2.843, 3.234, 15.836], [7.13, 1.348, 15.716], [7.655, 3.265, 18.728], [6.913, 5.102, 16.184]]}, "run_times": ["melt and quench of 2 cells with the learned potential PET-MAD, 64 runs (170 atoms): 2,502 to 6,261 s each on 4 vCPUs (AMD EPYC, Intel Xeon).", "r²SCAN relaxation, 128 runs (170 atoms): 121 to 1,230 s each on 16 vCPUs (AMD EPYC, Intel Xeon).", "HSE06 single point, 4 runs (170 atoms): 420 to 879 s each on 16 vCPUs (AMD EPYC)."]}